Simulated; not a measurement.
{"formula": "CaV2O(PO4)2", "space_group": "Pnma", "property": "magnetic ground state among collinear orders", "method": {"name": "r²SCAN+U (U = 1 eV on V)", "program": "dft", "known_error": "On oxides and halides with a U in our tests, it told rightly whether a magnet has a net moment or is an antiferromagnet in 158 of 184, missed measured ordered moments by 0.3 μB on average, and gave an order to 10 of 11 that really have none. Its competing phases and elements may have used one too. Put on one zero, their energies agreed within 0.13 meV per atom in nine of ten, but about one magnetic run in fifty ended in another state."}, "notes": ["The moments are spins alone, and a site's is that within a sphere whose radius is about 0.4 of its atom's shortest bond.", "A label such as V1 counts that element's sites, in the structure's order.", "In our tests on oxides, the gap in r²SCAN with a U missed measured ones by 0.5 eV on average, and was about as often too wide as too narrow."], "caution": "Some of these results are doubtful; see the notes after them.", "values": {"magnetic_order": "ferromagnetic", "kind_of_order_is_decided_in_this_method": false, "net_moment_μB_per_formula_unit": 4.0, "magnetisation_T": 0.28, "site_moments_μB": {"V1": 1.6, "V2": 1.5, "O2": -0.06}, "list_of_orders": [{"order": "parallel spins", "energy_meV_per_magnetic_atom": 0}, {"order": "spins opposed in none of the V1–V1 pairs at 3.24 Å, none of the V1–V2 pairs at 3.47 Å, none of the V2–V2 pairs at 5.16 Å and all of the V1–V2 pairs at 5.73 Å", "energy_meV_per_magnetic_atom": 0.6}, {"order": "spins opposed in none of the V1–V1 pairs at 3.24 Å, none of the V1–V2 pairs at 3.47 Å, all of the V2–V2 pairs at 5.16 Å and half of the V1–V2 pairs at 5.73 Å", "energy_meV_per_magnetic_atom": 0.6}, {"order": "spins opposed in all of the V1–V1 pairs at 3.24 Å, half of the V1–V2 pairs at 3.47 Å, all of the V2–V2 pairs at 5.16 Å and half of the V1–V2 pairs at 5.73 Å", "energy_meV_per_magnetic_atom": 16.3}]}, "structure": {"cell": {"a": 14.141, "b": 6.485, "c": 7.335}, "sites": [["Ca", "4c", 0.2192, 0.25, 0.1137], ["V", "4a", 0, 0, 0], ["V", "4c", 0.1189, 0.25, 0.6494], ["P", "4c", 0.3095, 0.25, 0.6143], ["P", "4c", 0.4314, 0.25, 0.1391], ["O", "4c", 0.0074, 0.25, 0.505], ["O", "4c", 0.0567, 0.25, 0.8775], ["O", "4c", 0.2357, 0.25, 0.4596], ["O", "4c", 0.2486, 0.25, 0.7883], ["O", "4c", 0.4816, 0.25, 0.3271], ["O", "8d", 0.1281, 0.5549, 0.1092], ["O", "8d", 0.1347, 0.5636, 0.6294]], "relaxed_in": "r²SCAN+U (U = 1 eV on V)", "starting_structure": "a measured one from the Crystallography Open Database"}, "ground_state": {"method": "r²SCAN+U", "program": "dft", "energy_above_hull_meV_per_atom": 0}, "notes_on_the_results": {"notes": ["By their coarse meshes of k-points, the list's energies can be several meV off.", "The magnetic order is undecided, since the lowest states are too close to rank with confidence. One of them has opposed spins and no net moment, and the values are for another.", "This is the lowest state found from 33 collinear starts. The list's distances and energies, per V, are from rougher runs with fewer k-points, on the structure relaxed from parallel spins. With the full k-points, and relaxed only where that promised a gain, the best other state lies 0.6 meV per V higher. In the rougher runs, an opposed order at +0.6 meV per V has a gap in r²SCAN+U that is 0.09 eV wider than parallel spins'. The list leaves out further states, from +5.8 up.", "The electrons with a U may settle in several states, and this is the lowest that a search found in this cell."]}}